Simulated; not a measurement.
{"film": "amorphous In–Ga–Zn oxide (In:Ga:Zn = 1:3:2)", "defect": "an oxygen vacancy", "method": "Plane-wave PAW DFT in VASP 6.6.1, with the potentials In_d, Ga_d_GW, Zn, O and H, at 450 eV, in a periodic amorphous cell of about 72 metal atoms, made self-consistent at the one k-point (¼, ¼, ¼). Each run begins with a rough one in PBEsol, which in a charged cell gives a BRMIX warning, as it starts from neutral atoms. Every run is a single point at a structure that r²SCAN relaxed in our DFT code, in a cell that a learned potential had quenched. A defect's structure is a minimum from a search about one site. It needn't be the lowest there, nor its charge the stable one. The cell has one defect for about 100 O, and a uniform background cancels any charge. Its O are matched to the perfect film's by the least movement, which also names any vacant site, and a distance from the defect is from the nearest of that site and its H. r²SCAN and LAK are meta-GGAs, and HSE06 is a screened hybrid. A shift is a core electron's binding energy, as XPS sees it, less its element's mean in the perfect cell. An initial-state shift has no hole, and is that of the depth of r²SCAN's 1s level, for the metals too. A shift with the hole comes from the cost in total energy of taking an electron from one atom's O 1s, In 3d, Ga 2p or Zn 2p shell and out of the cell, while the valence electrons relax, without spin, and the atoms and the other core electrons are held. That cost less the 1s level's depth is set against its mean over eight O, or two atoms of that metal, drawn at random from the perfect cell, and the difference is added to the initial-state shift. A defect's cell is aligned with the perfect one on the levels of the half of the atoms that lie furthest from the defect. The atoms described are any hydroxyl's O, the nearest metal to any H on metal and, where electrons are trapped, the nearby metal or pair of metals whose spheres gain most s electrons in r²SCAN. Beside an H, those must also match the metals that hold the electrons in our DFT code. If that leaves no O or no metal, the most changed one is added, which is that within 4 Å whose 1s level the defect moves most, up or down. In, Ga and Zn count as bonded to O within 2.65, 2.35 and 2.5 Å, and to H within 2.45, 2.2 and 2.25, and H to O within 1.3.", "film's_making": "The film is modelled by 8 cubic, periodic and stoichiometric cells of 168 atoms, with no surface and no hydrogen of their own. A learned potential cooled each from a melt, at 10 K/ps from 1,900 to 700 K, at no pressure. r²SCAN relaxed the cells to zero pressure, though a cube keeps a shear stress of about 1 GPa, and aged them: it put a vacancy (neutral, and +2) or a proton at each O, or a hydride beside each metal atom, relaxed, undid that and relaxed again, and kept any form that was over 0.04 eV lower with no O–O or metal–metal bond. A wider search can still find lower ones. A sputtered or ALD film isn't made so, and its structure may differ.", "known_errors": "An initial-state shift can have the wrong sign beside a defect: in our first 450 or so defects, r²SCAN's hole added 0.4 to 1.0 eV at a hydroxyl, and took 0.3 to 1.0 eV from a metal with trapped electrons, 0.2 ± 0.1 from a hydride's metal and 0.1 ± 0.2 from an O beside a vacancy. Beside a charged defect that was alone, with no free carriers, the shifts would be roughly 0.2 eV higher for each positive charge and lower for each negative one, which can be 100% of them, and that isn't added. The few drawn atoms leave the zero of the shifts with a hole unsure by about 0.04 eV, or 8% of a shift of 0.5 eV. In five defects' cells, a cutoff of 600 eV or four k-points moved r²SCAN's shifts by at most 0.01 eV, or 2% of their mean size. Between gases, such shifts were within about 5% of those of PySCF with all electrons, though each metal had only two or three gases. No larger cell was tried, and no second code has repeated a film.", "lab_check": "Against hydroxyls' measured O 1s shifts in eight crystalline hydroxides and oxyhydroxides, r²SCAN's were 14% (0.16 eV) off on average, mostly too small, which passes our bar of 25%. LAK's and HSE06's were 12% off. In amorphous InGaZnO₄, ZnGa₂O₄ and ZnAl₂O₄, seven separations of O 1s from a metal's line, less the same in that metal's own oxide, were 92% (0.23 eV) off in r²SCAN, which misses that bar, though the sources themselves scatter by 0.1 to 0.3 eV. The shifts of metal–metal bonds in GaSe and InSe had the right sign and were 33% too small, but are too few for a test. No shift at a vacancy or a hydride was checked.", "series": "XPS shifts: oxygen vacancies in amorphous In–Ga–Zn oxide (In:Ga:Zn = 1:3:2)", "cell": {"name": "cell 3, site 142", "atoms_with_no_defect": "In12 Ga36 Zn24 O96", "side_Å": 12.78, "film's_density_g/cm³": 5.48}, "charge": "+2", "metals_about_the_vacant_site_in_the_perfect_film": "In2GaZn", "atoms_within_4_Å_of_the_defect_or_described_below,_by_their_numbers_in_this_cell,_xyz_in_Å": "the vacant site: 0.00 0.00 0.00; O 115: 0.90 -1.42 -0.88; Ga 28: -0.78 -1.93 -0.31; In 9: 1.83 0.47 -1.31; O 127: -2.26 -0.91 -0.04; O 114: -1.39 2.04 0.44; Zn 48: -2.24 0.83 -0.85; In 11: -0.64 1.05 2.36; O 129: 0.93 2.43 -1.19; O 83: 2.88 0.43 0.50; O 149: -0.49 -2.81 1.26; O 122: -1.95 0.28 -2.69; O 152: 1.02 2.34 2.21; O 125: 1.04 -0.08 3.21; O 102: -2.14 -0.31 2.68; O 95: 1.05 0.51 -3.30; Ga 21: -0.54 3.48 -0.64; O 82: -1.01 -3.06 -1.86; Ga 17: -3.32 -1.17 1.54; In 4: -0.62 1.79 -3.49; Zn 54: -1.74 -1.60 -3.21; In 5: 1.22 -3.21 -2.03; In 6: 1.46 -3.37 1.56", "about_this_form": ["The film doesn't go back once this defect is undone, so its changes include a lasting rearrangement."], "atoms": [{"line": "O 1s of atom 82", "is": "the most changed O within 4 Å", "neighbours_(and_how_many_O_each_metal_has)": "Ga at 1.94 Å (4 O), Ga at 1.94 Å (4 O), Zn at 2.11 Å (4 O), In at 2.24 Å (5 O)", "from_the_defect_Å": 3.72, "in_the_perfect_film": "Ga at 1.82 Å (4 O), Zn at 1.98 Å (5 O), In at 2.05 Å (5 O)", "moved_from_there_Å": 0.8, "initial-state_shift_in_r²SCAN_eV": 0.88, "of_which_the_change_from_the_perfect_film_eV": 0.98, "shift_with_the_hole_eV": {"r²SCAN": 0.82, "LAK": 0.84, "HSE06": 0.87}}, {"line": "Zn 2p of atom 54", "is": "the most changed metal within 4 Å", "neighbours": "O at 1.91, 1.96, 1.97 and 2.11 Å; nearest metal Ga at 3.07 Å", "from_the_defect_Å": 3.98, "in_the_perfect_film": "O at 1.92, 1.98, 2.07, 2.08 and 2.24 Å; nearest metal Ga at 3.02 Å", "moved_from_there_Å": 0.15, "initial-state_shift_in_r²SCAN_eV": 0.03, "of_which_the_change_from_the_perfect_film_eV": 0.71, "shift_with_the_hole_eV": {"r²SCAN": -0.02, "LAK": -0.03, "HSE06": -0.01}}], "other_atoms_within_4_Å": {"columns": "the atom (and its neighbours), its distance from the defect in Å, its initial-state shift in r²SCAN, and the change in that from the perfect film, in eV", "rows": ["O 115 (In2Ga) 1.90 0.32 0.27", "Ga 28 (4 O) 2.10 0.24 0.64", "In 9 (6 O, was 5 O) 2.30 0.08 -0.24", "O 127 (Ga2Zn) 2.43 0.23 0.61", "O 114 (InGa2Zn) 2.50 0.85 0.22", "Zn 48 (4 O, was 5 O) 2.53 0.26 0.29", "In 11 (5 O) 2.66 0.55 0.36", "O 129 (InGa2) 2.86 -0.14 -0.31", "O 83 (InGaZn) 2.96 -0.31 -0.25", "O 149 (InGaZn) 3.12 0.15 0.13", "O 122 (InZn3) 3.33 0.10 0.59", "O 152 (InGaZn) 3.38 -0.37 -0.21", "O 125 (InGa2) 3.38 -0.25 0.08", "O 102 (InGa2) 3.45 -0.12 0.11", "O 95 (In2GaZn) 3.50 0.16 -0.10", "Ga 21 (5 O, was 4 O) 3.58 0.14 -0.20", "Ga 17 (4 O, was 5 O) 3.84 -0.46 0.06", "In 4 (5 O) 3.97 0.12 -0.19", "In 5 (5 O) 3.99 0.46 0.51", "In 6 (5 O) 3.99 0.24 0.16"]}, "initial-state_shifts_in_r²SCAN_of_the_cell's_95_O": {"mean_change_from_the_perfect_film_of_the_12_within_4_Å_eV": 0.18, "greatest_eV": {"here": 0.88, "at_the_same_sites_in_the_perfect_film": 0.83}, "number_over_+0.8_eV": {"here": 2, "at_the_same_sites_in_the_perfect_film": 1}}, "rough_addition_to_the_shifts_beside_the_defect_if_it_were_alone,_with_no_background_or_free_carriers,_as_a_point_charge_in_the_film's_calculated_static_permittivity_eV": 0.46, "mean_seconds_for_one_hole_on_16_vCPUs,_with_the_last_two_starting_from_r²SCAN's_orbitals": {"the start in PBEsol": 274, "r²SCAN": 487, "LAK": 506, "HSE06": 3042}, "run_times": ["r²SCAN ground state, with core levels and field gradients, in VASP, 2 runs (167 to 168 atoms): 757 to 878 s each on 16 vCPUs (AMD EPYC, Intel Xeon).", "single points with a core hole in r²SCAN, then LAK, then HSE06, in VASP, 2 runs (167 atoms): 3,985 to 4,639 s each on 16 vCPUs (AMD EPYC).", "LAK ground state, with core levels and field gradients, in VASP (167 atoms): 656 s on 16 vCPUs (AMD EPYC).", "HSE06 ground state, with core levels and field gradients, in VASP (167 atoms): 3,116 s on 16 vCPUs (Intel Xeon)."]}